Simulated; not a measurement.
{"formula": "RbSrCoH6", "space_group": "F-43m", "property": "electric field gradients and quadrupole couplings", "method": {"name": "r²SCAN", "program": "dft", "known_error": "In our tests on 74 crystals, 83 quadrupole couplings of various elements lay typically 10% from the measured ones, and within 25% four times in five, though small ones can be far off."}, "notes": ["The gradients are for atoms at rest. Vzz is the tensor's principal value of largest size. A coupling is the size of eQVzz/h, for the isotope's tabulated quadrupole moment Q (Stone, IAEA, INDC(NDS)-0833, 2021).", "Our tests had no ²H.", "The remaining notes are on the crystal's structure and ground state.", "The gap in r²SCAN is typically 20 to 30% too narrow, by our tests."], "structure": {"cell": {"a": 7.719}, "sites": [["Rb", "4a", 0, 0, 0], ["Sr", "4b", 0.5, 0.5, 0.5], ["Co", "4c", 0.25, 0.25, 0.25], ["H", "24g", 0.0492, 0.25, 0.25]], "relaxed_in": "r²SCAN", "starting_structure": "a guess, made by putting other elements into a structure that a learned potential had relaxed, and scaling its cell"}, "values": {"sites": {"Rb": {"Vzz_1e21_V_per_m2": 0.0}, "Sr": {"Vzz_1e21_V_per_m2": 0.0}, "Co": {"Vzz_1e21_V_per_m2": 0.0}, "H": {"Vzz_1e21_V_per_m2": 0.98, "asymmetry": 0.04, "Vzz_axis": "along ⟨100⟩ (towards a neighbouring Co)", "isotope": "2H", "quadrupole_coupling_size_MHz": 0.067, "highest_NQR_line_MHz": 0.051}}}, "ground_state": {"method": "r²SCAN", "program": "dft", "energy_above_hull_meV_per_atom": 1, "magnetic_order": "none"}, "notes_on_the_results": {"notes": ["Among the atoms of H, Vzz lies along 3 different directions."]}, "run_times": {"this_property": ["r²SCAN single point with electric field gradients (9 atoms, 7×7×7 k-mesh): 7 s on 4 vCPUs (Intel Xeon)."]}}